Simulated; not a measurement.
{"formula": "LaVSn", "space_group": "P4/nmm", "property": "magnetic moments under pressure", "method": {"name": "r²SCAN, from cells of slightly less and more volume with the shape and atoms relaxed, at 0 K", "program": "dft", "known_error": "In our tests of r²SCAN on three strongly magnetic metals, the net moment's fall with pressure was within 12% of the measured one in two of them, but three times too small in YFe₂, and in 29 crystals whose d ln m/d ln V was 1 or more, another meta-GGA found no magnetic order in half, and typically differed by a factor of two in the rest."}, "notes": ["r²SCAN can give V, Cr or Mn moments that are too large, or that the real metal lacks, and may then make it far too soft. In one test, on ten metals in which a third or more of the atoms were of those elements and had at least 1 μB, three bulk moduli were 24 to 43% below the measured ones, and the rest within 18%.", "The values leave out spin–orbit coupling.", "The remaining notes are on the crystal's structure and ground state.", "r²SCAN can give a metal moments that are too large, or that the real one lacks, and can choose the wrong order.", "r²SCAN's large moments on V made several metals' volumes over 5% too large in our tests."], "caution": "The crystal's structure or ground state is in some doubt; see the notes after the results.", "values": {"log_moment_slope_with_log_volume": 0.31, "hydrostatic_bulk_modulus_GPa": 60.1}, "structure": {"origin_choice": 2, "cell": {"a": 4.729, "c": 7.343}, "sites": [["La", "2c", 0.25, 0.25, 0.3049], ["V", "2a", 0.75, 0.25, 0], ["Sn", "2c", 0.25, 0.25, 0.7793]], "relaxed_in": "r²SCAN", "starting_structure": "a guess, made by putting other elements into a known structure and scaling its cell"}, "ground_state": {"method": "r²SCAN", "program": "dft", "energy_above_hull_meV_per_atom": 121, "magnetic_order": "antiferromagnetic"}, "notes_on_the_results": {"notes": ["With 2% less and more volume (steps of 0.02 in ln V), and the shape and atoms relaxed, in the same magnetic order, the pressure changes by +1.26 and −1.15 GPa, which is a bulk modulus of 60.1 GPa. Each 1% of volume changes a by 0.31% and c by 0.37%.", "The integral of the spin density's size, which is 1.41 μB per atom, changes by −0.64% when squeezed and by +0.61% when stretched, so d ln m/d ln V is 0.31.", "The remaining notes are on the crystal's structure and ground state.", "The crystal's relaxation moved far from the starting structure."]}, "run_times": {"this_property": ["r²SCAN relaxation in a fixed cell, 5 runs (12 atoms, 288 k-points, spin-polarised): from 15 s (2 steps) to 32 s (1 step) on 16 vCPUs, summing to 2.0 min."]}}